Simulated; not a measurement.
{"formula": "KCdSb", "space_group": "P4/nmm", "property": "band gap under pressure", "method": {"name": "r²SCAN+rVV10, from cells of slightly less and more volume with the shape and atoms relaxed, at 0 K", "program": "dft", "known_error": "In our tests of r²SCAN on nine mostly stiff crystals without moments, the gap's dE/d ln V was on average 1.0 eV from the measured one and its dE/dP 7 meV per GPa, though a soft crystal's error per GPa can be many times that."}, "notes": ["The remaining notes are on the crystal's structure and ground state.", "A real form can lie above another if it is made at high pressure or temperature. DFT can also misrank two forms, as r²SCAN puts rutile above anatase, and hcp Co above bcc."], "caution": "Some of these results are doubtful; see the notes after them.", "structure": {"origin_choice": 2, "cell": {"a": 4.786, "c": 8.218}, "sites": [["K", "2c", 0.25, 0.25, 0.3431], ["Cd", "2a", 0.75, 0.25, 0], ["Sb", "2c", 0.25, 0.25, 0.7877]], "relaxed_in": "r²SCAN+rVV10", "starting_structure": "a calculated one from the Materials Project"}, "values": {"gap_slope_with_pressure_meV_per_GPa": 34.9, "gap_slope_with_log_volume_eV": -0.95, "least_direct_gap_slope_with_log_volume_eV": -0.95, "hydrostatic_bulk_modulus_GPa": 27.1}, "ground_state": {"method": "r²SCAN+rVV10", "program": "dft", "energy_above_hull_meV_per_atom": 6, "band_gap_eV": 0.07, "band_gap_with_spin_orbit_eV": 0.0, "magnetic_order": "none"}, "notes_on_the_results": {"notes": ["With 1% less and more volume (steps of 0.01 in ln V), and the shape and atoms relaxed, the pressure changes by +0.28 and −0.26 GPa, which is a bulk modulus of 27.1 GPa. Each 1% of volume changes a by 0.29% and c by 0.43%.", "The r²SCAN+rVV10 gap changes by +9 meV when squeezed and by −10 meV when stretched, so dE/d ln V is −0.95 eV and dE/dP is 34.9 meV per GPa.", "The gap stays direct, so the least direct gap has nearly the same slope.", "A slope of under 1 eV in the volume is within the method's error, so even its sign is unsure.", "Spin–orbit coupling closes the gap in r²SCAN+rVV10, so these values, which leave it out, may be far off.", "The remaining notes are on the crystal's structure and ground state.", "The crystal lies 6 meV per atom above another structure of this formula, one built by analogy with a form of NaCdSb, in space group Pnma.", "In r²SCAN+rVV10, a gap as narrow as this crystal's is often half the real one, or less."]}, "run_times": {"this_property": ["r²SCAN+rVV10 relaxation in a fixed cell, 5 runs (6 atoms, 486 k-points): from 7 s (1 step) to 12 s (4 steps) on 16 vCPUs (AMD EPYC), summing to 49 s.", "r²SCAN+rVV10 single point with band energies, 3 runs (6 atoms, 256 k-points, bands at 126 k-points): 9 to 12 s each on 16 vCPUs (AMD EPYC), summing to 30 s.", "Together these used 21 vCPU-minutes."]}}